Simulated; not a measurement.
{"formula": "Cs3TbBi2Te6", "space_group": "C2/m", "property": "band gap", "method": {"name": "HSE06, without phonons or spin–orbit coupling, but for the values that name the coupling", "program": "Our DFT code (and our DFT code for the ground state's spin–orbit coupling)", "known_error": "In our tests on 56 compounds of Tl, Pb or Bi, HSE06 without spin–orbit coupling missed the measured gap by 0.5 eV on average, and was usually too wide."}, "notes": ["Real 4f levels can lie within the gap, and absorb light below it.", "In our tests on 16 gaps under 4 eV, HSE06 with the coupling was 0.2 eV narrower than measured on average, and it can be 1 eV narrower in an ionic crystal.", "Coordinates of k are in the reciprocal axes of the conventional cell.", "The remaining notes are on the crystal's structure and ground state.", "Tb is calculated as trivalent, with its 4f electrons held in the core, so their moment and levels are left out. Its PAW file is pslibrary's, regenerated with an added f projector that was set by agreement with VASP."], "values": {"band_gap_eV": 2.23, "gap_type": "indirect", "valence_top_at": "zone-boundary point k = (0, 1, 0.5)", "conduction_bottom_at": "zone-boundary point k = (0, 0, 0.5)", "least_direct_gap_eV": 2.33, "least_direct_gap_at": "zone-boundary point k = (0, 0, 0.5)", "band_gap_with_spin_orbit_eV": 1.52, "least_direct_gap_with_spin_orbit_eV": 1.65}, "structure": {"cell": {"a": 7.916, "b": 13.709, "c": 9.236, "beta": 106.59}, "sites": [["Cs", "2a", 0, 0, 0], ["Cs", "4g", 0, 0.3319, 0], ["Tb", "2d", 0, 0.5, 0.5], ["Bi", "4h", 0, 0.1665, 0.5], ["Te", "4i", 0.235, 0, 0.6936], ["Te", "8j", 0.2291, 0.3352, 0.6931]], "relaxed_in": "r²SCAN+rVV10", "starting_structure": "a calculated one from the Alexandria database"}, "ground_state": {"method": "r²SCAN+rVV10", "program": "Our DFT code, and our DFT code for spin–orbit coupling", "energy_above_hull_meV_per_atom": 4, "band_gap_eV": 1.99, "band_gap_with_spin_orbit_eV": 1.27, "magnetic_order_without_4f_moments": "none"}, "notes_on_the_results": {"notes": ["The gap with spin–orbit coupling is HSE06's, less the 0.71 eV that the coupling takes from the gap in r²SCAN+rVV10 on this structure. That is only an estimate. The least direct gap with it is estimated in the same way. HSE06 itself wasn't run with the coupling, which the build that ran it can't add with 4f electrons in the core.", "The remaining notes are on the crystal's structure and ground state.", "The earlier builds can't add it with PAW files that hold 4f electrons in the core. The two runs' gaps are 1.27 eV with the coupling and 1.99 eV without it, and the gap that is given adds that change to the ground state's own."]}, "run_times": {"this_property": ["Our DFT code, HSE06 single point with band energies (12 atoms, 3×3×3 k-mesh, bands at 7 k-points): 2.6 min on 16 vCPUs (AMD EPYC)."]}}